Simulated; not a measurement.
{"series": "F atoms in place of O in amorphous In–Ga–Zn oxide (In:Ga:Zn = 10:1:1)", "what_changes": "the site, named by the metals about the O that was taken out", "about": "These values are gathered from the members' own records, and the series may have further members that aren't given here. A pair of members is compared in the methods that have both. The methods disagree on it if two put it in opposite orders, each by more than any stated margin, and it's otherwise too close to tell if one is within that margin. Signs are counted likewise. A percentage is null where the mean size is within the margin. Agreement between methods doesn't show that they're right.", "quantities": [{"quantity": "the formation energy at charge +1, in eV", "methods_and_checks": ["Plane-wave PAW DFT in our DFT code, in periodic amorphous cells of about 72 metal atoms that a learned potential quenched and r²SCAN relaxed. r²SCAN found the structures, and the hybrids are single points there. DD-PBE0 has 1/ε∞ of exact exchange, and HISS is a double range-separated hybrid. Each site is an O that was chosen at random, apart from its cell's others. \"HSE06, relaxed\" is no single point, but has each structure converged again in HSE06. At each charge DFT relaxed starting structures about the site. Where a first round of those gave a form of the wanted sort, with an even number of electrons, a learned potential proposed more. The lowest form of that sort was taken, which needn't be the lowest in the cell. Where hops were searched, it then settled, step by step, into any lower minimum that it reaches with its charge kept, either over less than 0.2 eV or, if that minimum is no hop away, by a way no higher than its lowest hop. The film wasn't annealed about it. At +1 it's the ion F⁻ at the chosen O's site, or within 2.5 Å of it. At −1, r²SCAN searched for a form that traps two further electrons on metals, of which one lies within 4.2 Å of that site or of the ion. Where there is none, or the level (+1/−1) lies over the conduction edge, it's a shallow donor as far as this search shows, and any such trap is at most metastable. Its starts had the ion at or beside its site, so that form and level are for an ion that has had no time to diffuse away. Parting into a neutral vacancy and a distant ion is often lower, and is estimated apart, where both were calculated. That adds the vacancy's formation energy to that of the added ion that is its cell's lowest in r²SCAN, with no interaction or barrier. Charge 0 wasn't searched, since all three traps of one electron that we tested gave it to the band in a larger cell. A formation energy has the Fermi level at the same method's conduction edge, counts F from ½F₂ and O from ½O₂ at rest, and has Kumagai and Oba's correction for a charge's images. A level (q/q′) is the Fermi level at which those charges' lowest forms tie. Unless they say otherwise, levels are counted from the same method's conduction edge in the perfect cell, with its atoms at rest, so a positive one is in the band. The valence edge is that cell's highest filled level, and a level under it means that the holes would rather be in the band. Two charges' forms may lie at different places, and what is calculated from both then includes the energy of that move. A site that has no such form, as one that traps nothing, has no value. At 30 sites of ten such defects in three compositions, r²SCAN's search was repeated with up to twice the starts and other random shakes. Of their 55 forms, 51 kept their energy within 0.05 eV. The other four differed by 0.3 to 0.5 eV (20 to 35% of r²SCAN's mean gap), two each way, so a search can miss a lower form. The two that fell were among the five traps beside F or Cl, so the level (+1/−1) may well be too high, there by 0.15 eV. In cells four times as large, relaxed again in r²SCAN at the lower cutoff and with no new search, 55 formation energies moved by 0.13 eV, and 39 levels by 0.12 (root mean squares; both about 9% of that gap). Those of charged added O, of two holes and of two trapped electrons moved by up to 0.5. At the same structures, 16 r²SCAN levels differed in VASP by 0.04 eV, and 47 formation energies by 0.08 (root mean squares; 3 and 6% of that gap). From each method's conduction edge, 27 two-electron levels of added O, and of N, F or Cl in an O's place, lay on average 0.60 eV higher in r²SCAN than in the RPA with G₀W₀'s edge, and 0.42 higher in HSE06 (20 and 14% of G₀W₀'s gap). DD-PBE0's and HISS's differed from the RPA's by 2 and 4% of it (root mean squares). No energy or level of this defect in an amorphous film was compared with a measurement, so those and their trends with composition are unchecked. In crystals, the enthalpies of making ZnF₂ and GaF₃ from their metals' oxides and F₂, with O₂ given off, were compared with measured ones, at 298 K and with r²SCAN's harmonic modes. HSE06's were 2.5% off (0.05 eV for each F; a root mean square), within our bar of 0.2 eV, r²SCAN's and DD-PBE0's 3%, and HISS's 6%. In crystalline In₂O₃ and ZnO, r²SCAN's search found no form that traps further electrons. That agrees with measured films of In₂O₃ and (Mg,Zn)O, in which F is a shallow donor, though most of their F gives no carrier. HSE06's gap of amorphous InGaZnO₄ is 21% under measured ones, and DD-PBE0's and HISS's are 8 to 9% over."], "members": [{"member": "cell 1, site 130 (In3)", "note": "r²SCAN found no trap for further electrons at it.", "r²SCAN": -1.52, "HSE06": -1.43, "HISS": -1.14, "HSE06, relaxed": -1.39}, {"member": "cell 1, site 141 (In4)", "HSE06": -0.82, "DD-PBE0": -0.52, "HISS": -0.38}, {"member": "cell 2, site 77 (In2GaZn)", "note": "Its own metals are In2Zn. r²SCAN found no trap for further electrons at it.", "r²SCAN": -1.82, "HSE06": -1.66, "DD-PBE0": -1.36, "HISS": -1.36, "HSE06, relaxed": -1.62}, {"member": "cell 2, site 94 (In3)", "r²SCAN": -1.75, "HSE06": -1.58, "DD-PBE0": -1.28, "HISS": -1.23, "HSE06, relaxed": -1.55}, {"member": "cell 3, site 150 (In3Zn)", "note": "Its own metals are In2. ", "r²SCAN": -1.76, "HSE06": -1.62, "DD-PBE0": -1.32, "HSE06, relaxed": -1.56}, {"member": "cell 3, site 87 (In4)", "note": "Its own metals are In3. r²SCAN found no trap for further electrons at it.", "r²SCAN": -1.84, "HSE06": -1.7, "DD-PBE0": -1.4, "HISS": -1.37, "HSE06, relaxed": -1.64}, {"member": "cell 4, site 117 (In3)", "r²SCAN": -1.64, "HSE06": -1.42, "DD-PBE0": -1.12, "HISS": -1.0, "HSE06, relaxed": -1.39}, {"member": "cell 4, site 130 (In2Ga)", "note": "Its own metals are InGa.", "r²SCAN": -1.48, "HSE06": -1.37, "DD-PBE0": -1.07, "HSE06, relaxed": -1.34}, {"member": "cell 5, site 167 (In3Zn)", "note": "Its own metals are In2Zn. A form of it settled lower while its hops were searched.", "r²SCAN": -1.62, "HSE06": -1.48, "DD-PBE0": -1.18, "HSE06, relaxed": -1.46}, {"member": "cell 5, site 176 (In2Ga)", "r²SCAN": -1.15, "DD-PBE0": -0.68, "HSE06, relaxed": -0.98}, {"member": "cell 6, site 122 (Ga2Zn)", "note": "Its own metals are GaZn. r²SCAN found no trap for further electrons at it. A form of it settled lower while its hops were searched.", "r²SCAN": -1.75, "HSE06": -1.78, "DD-PBE0": -1.48, "HISS": -1.62, "HSE06, relaxed": -1.73}, {"member": "cell 6, site 79 (In4)", "note": "Its own metals are In3. Its defect led to a lower form of the cell. A form of it settled lower while its hops were searched.", "HSE06": -1.39, "DD-PBE0": -1.09, "HISS": -1.0, "HSE06, relaxed": -1.35}, {"member": "cell 7, site 116 (In3Ga)", "note": "Its own metals are In2Ga.", "r²SCAN": -1.29, "HSE06": -1.16, "HISS": -0.83}, {"member": "cell 7, site 153 (InGaZn)", "note": "r²SCAN found no trap for further electrons at it. A form of it settled lower while its hops were searched.", "r²SCAN": -1.9, "HSE06, relaxed": -1.72}]}, {"quantity": "the Fermi level at which the ion at charge +1 would take two electrons and part into a neutral vacancy and a distant ion, from the conduction edge, in eV", "methods_and_checks": ["Plane-wave PAW DFT in our DFT code, in periodic amorphous cells of about 72 metal atoms that a learned potential quenched and r²SCAN relaxed. r²SCAN found the structures, and the hybrids are single points there. DD-PBE0 has 1/ε∞ of exact exchange, and HISS is a double range-separated hybrid. Each site is an O that was chosen at random, apart from its cell's others. \"HSE06, relaxed\" is no single point, but has each structure converged again in HSE06. At each charge DFT relaxed starting structures about the site. Where a first round of those gave a form of the wanted sort, with an even number of electrons, a learned potential proposed more. The lowest form of that sort was taken, which needn't be the lowest in the cell. Where hops were searched, it then settled, step by step, into any lower minimum that it reaches with its charge kept, either over less than 0.2 eV or, if that minimum is no hop away, by a way no higher than its lowest hop. The film wasn't annealed about it. At +1 it's the ion F⁻ at the chosen O's site, or within 2.5 Å of it. At −1, r²SCAN searched for a form that traps two further electrons on metals, of which one lies within 4.2 Å of that site or of the ion. Where there is none, or the level (+1/−1) lies over the conduction edge, it's a shallow donor as far as this search shows, and any such trap is at most metastable. Its starts had the ion at or beside its site, so that form and level are for an ion that has had no time to diffuse away. Parting into a neutral vacancy and a distant ion is often lower, and is estimated apart, where both were calculated. That adds the vacancy's formation energy to that of the added ion that is its cell's lowest in r²SCAN, with no interaction or barrier. Charge 0 wasn't searched, since all three traps of one electron that we tested gave it to the band in a larger cell. A formation energy has the Fermi level at the same method's conduction edge, counts F from ½F₂ and O from ½O₂ at rest, and has Kumagai and Oba's correction for a charge's images. A level (q/q′) is the Fermi level at which those charges' lowest forms tie. Unless they say otherwise, levels are counted from the same method's conduction edge in the perfect cell, with its atoms at rest, so a positive one is in the band. The valence edge is that cell's highest filled level, and a level under it means that the holes would rather be in the band. Two charges' forms may lie at different places, and what is calculated from both then includes the energy of that move. A site that has no such form, as one that traps nothing, has no value. At 30 sites of ten such defects in three compositions, r²SCAN's search was repeated with up to twice the starts and other random shakes. Of their 55 forms, 51 kept their energy within 0.05 eV. The other four differed by 0.3 to 0.5 eV (20 to 35% of r²SCAN's mean gap), two each way, so a search can miss a lower form. The two that fell were among the five traps beside F or Cl, so the level (+1/−1) may well be too high, there by 0.15 eV. In cells four times as large, relaxed again in r²SCAN at the lower cutoff and with no new search, 55 formation energies moved by 0.13 eV, and 39 levels by 0.12 (root mean squares; both about 9% of that gap). Those of charged added O, of two holes and of two trapped electrons moved by up to 0.5. At the same structures, 16 r²SCAN levels differed in VASP by 0.04 eV, and 47 formation energies by 0.08 (root mean squares; 3 and 6% of that gap). From each method's conduction edge, 27 two-electron levels of added O, and of N, F or Cl in an O's place, lay on average 0.60 eV higher in r²SCAN than in the RPA with G₀W₀'s edge, and 0.42 higher in HSE06 (20 and 14% of G₀W₀'s gap). DD-PBE0's and HISS's differed from the RPA's by 2 and 4% of it (root mean squares). No energy or level of this defect in an amorphous film was compared with a measurement, so those and their trends with composition are unchecked. In crystals, the enthalpies of making ZnF₂ and GaF₃ from their metals' oxides and F₂, with O₂ given off, were compared with measured ones, at 298 K and with r²SCAN's harmonic modes. HSE06's were 2.5% off (0.05 eV for each F; a root mean square), within our bar of 0.2 eV, r²SCAN's and DD-PBE0's 3%, and HISS's 6%. In crystalline In₂O₃ and ZnO, r²SCAN's search found no form that traps further electrons. That agrees with measured films of In₂O₃ and (Mg,Zn)O, in which F is a shallow donor, though most of their F gives no carrier. HSE06's gap of amorphous InGaZnO₄ is 21% under measured ones, and DD-PBE0's and HISS's are 8 to 9% over."], "members": [{"member": "cell 1, site 130 (In3)", "note": "The bare vacancy is shallow in r²SCAN.", "r²SCAN": 1.01, "HSE06": 0.9, "DD-PBE0": 0.61, "HISS": 0.69}, {"member": "cell 1, site 141 (In4)", "HSE06": 0.79, "DD-PBE0": 0.5, "HISS": 0.49, "HSE06, relaxed": 0.75}, {"member": "cell 2, site 94 (In3)", "note": "The bare vacancy is shallow in r²SCAN.", "r²SCAN": 1.09, "HSE06": 0.98, "DD-PBE0": 0.68, "HISS": 0.71, "HSE06, relaxed": 0.95}, {"member": "cell 3, site 87 (In4)", "note": "The bare vacancy is shallow in r²SCAN.", "r²SCAN": 1.17, "HSE06": 1.07, "HISS": 0.82, "HSE06, relaxed": 1.02}, {"member": "cell 4, site 117 (In3)", "r²SCAN": 0.72, "HSE06": 0.59, "DD-PBE0": 0.28, "HISS": 0.3, "HSE06, relaxed": 0.54}, {"member": "cell 4, site 130 (In2Ga)", "note": "The bare vacancy is shallow in r²SCAN.", "r²SCAN": 1.31, "HSE06": 1.22, "DD-PBE0": 0.93, "HISS": 0.98, "HSE06, relaxed": 1.16}, {"member": "cell 5, site 167 (In3Zn)", "note": "A form of it settled lower while its hops were searched.", "r²SCAN": 0.8, "HSE06": 0.64, "HISS": 0.31, "HSE06, relaxed": 0.61}, {"member": "cell 5, site 176 (In2Ga)", "r²SCAN": 0.61, "HSE06": 0.44, "DD-PBE0": 0.13, "HISS": 0.08, "HSE06, relaxed": 0.42}, {"member": "cell 6, site 122 (Ga2Zn)", "note": "A form of it settled lower while its hops were searched. The bare vacancy is shallow in r²SCAN.", "r²SCAN": 1.32, "HSE06": 1.36, "DD-PBE0": 1.07, "HISS": 1.26, "HSE06, relaxed": 1.31}, {"member": "cell 6, site 79 (In4)", "note": "Its defect led to a lower form of the cell. A form of it settled lower while its hops were searched.", "r²SCAN": 0.91, "HSE06": 0.75, "HISS": 0.43, "HSE06, relaxed": 0.71}, {"member": "cell 7, site 116 (In3Ga)", "r²SCAN": 0.94, "HSE06": 0.71, "DD-PBE0": 0.41, "HISS": 0.38}]}, {"quantity": "the energy of filling the same site's vacancy from ½F₂, from charge 0 to +1, with electrons at the conduction edge, in eV", "methods_and_checks": ["Plane-wave PAW DFT in our DFT code, in periodic amorphous cells of about 72 metal atoms that a learned potential quenched and r²SCAN relaxed. r²SCAN found the structures, and the hybrids are single points there. DD-PBE0 has 1/ε∞ of exact exchange, and HISS is a double range-separated hybrid. Each site is an O that was chosen at random, apart from its cell's others. \"HSE06, relaxed\" is no single point, but has each structure converged again in HSE06. At each charge DFT relaxed starting structures about the site. Where a first round of those gave a form of the wanted sort, with an even number of electrons, a learned potential proposed more. The lowest form of that sort was taken, which needn't be the lowest in the cell. Where hops were searched, it then settled, step by step, into any lower minimum that it reaches with its charge kept, either over less than 0.2 eV or, if that minimum is no hop away, by a way no higher than its lowest hop. The film wasn't annealed about it. At +1 it's the ion F⁻ at the chosen O's site, or within 2.5 Å of it. At −1, r²SCAN searched for a form that traps two further electrons on metals, of which one lies within 4.2 Å of that site or of the ion. Where there is none, or the level (+1/−1) lies over the conduction edge, it's a shallow donor as far as this search shows, and any such trap is at most metastable. Its starts had the ion at or beside its site, so that form and level are for an ion that has had no time to diffuse away. Parting into a neutral vacancy and a distant ion is often lower, and is estimated apart, where both were calculated. That adds the vacancy's formation energy to that of the added ion that is its cell's lowest in r²SCAN, with no interaction or barrier. Charge 0 wasn't searched, since all three traps of one electron that we tested gave it to the band in a larger cell. A formation energy has the Fermi level at the same method's conduction edge, counts F from ½F₂ and O from ½O₂ at rest, and has Kumagai and Oba's correction for a charge's images. A level (q/q′) is the Fermi level at which those charges' lowest forms tie. Unless they say otherwise, levels are counted from the same method's conduction edge in the perfect cell, with its atoms at rest, so a positive one is in the band. The valence edge is that cell's highest filled level, and a level under it means that the holes would rather be in the band. Two charges' forms may lie at different places, and what is calculated from both then includes the energy of that move. A site that has no such form, as one that traps nothing, has no value. At 30 sites of ten such defects in three compositions, r²SCAN's search was repeated with up to twice the starts and other random shakes. Of their 55 forms, 51 kept their energy within 0.05 eV. The other four differed by 0.3 to 0.5 eV (20 to 35% of r²SCAN's mean gap), two each way, so a search can miss a lower form. The two that fell were among the five traps beside F or Cl, so the level (+1/−1) may well be too high, there by 0.15 eV. In cells four times as large, relaxed again in r²SCAN at the lower cutoff and with no new search, 55 formation energies moved by 0.13 eV, and 39 levels by 0.12 (root mean squares; both about 9% of that gap). Those of charged added O, of two holes and of two trapped electrons moved by up to 0.5. At the same structures, 16 r²SCAN levels differed in VASP by 0.04 eV, and 47 formation energies by 0.08 (root mean squares; 3 and 6% of that gap). From each method's conduction edge, 27 two-electron levels of added O, and of N, F or Cl in an O's place, lay on average 0.60 eV higher in r²SCAN than in the RPA with G₀W₀'s edge, and 0.42 higher in HSE06 (20 and 14% of G₀W₀'s gap). DD-PBE0's and HISS's differed from the RPA's by 2 and 4% of it (root mean squares). No energy or level of this defect in an amorphous film was compared with a measurement, so those and their trends with composition are unchecked. In crystals, the enthalpies of making ZnF₂ and GaF₃ from their metals' oxides and F₂, with O₂ given off, were compared with measured ones, at 298 K and with r²SCAN's harmonic modes. HSE06's were 2.5% off (0.05 eV for each F; a root mean square), within our bar of 0.2 eV, r²SCAN's and DD-PBE0's 3%, and HISS's 6%. In crystalline In₂O₃ and ZnO, r²SCAN's search found no form that traps further electrons. That agrees with measured films of In₂O₃ and (Mg,Zn)O, in which F is a shallow donor, though most of their F gives no carrier. HSE06's gap of amorphous InGaZnO₄ is 21% under measured ones, and DD-PBE0's and HISS's are 8 to 9% over."], "members": [{"member": "cell 1, site 130 (In3)", "note": "The bare vacancy is shallow in r²SCAN.", "r²SCAN": -5.08, "HSE06": -4.77, "DD-PBE0": -4.51, "HISS": -4.99, "HSE06, relaxed": -4.73}, {"member": "cell 1, site 141 (In4)", "r²SCAN": -5.06, "HSE06": -4.56, "DD-PBE0": -4.28, "HISS": -4.59, "HSE06, relaxed": -4.51}, {"member": "cell 2, site 94 (In3)", "note": "The bare vacancy is shallow in r²SCAN.", "r²SCAN": -5.23, "HSE06": -4.86, "DD-PBE0": -4.59, "HISS": -4.98, "HSE06, relaxed": -4.83}, {"member": "cell 3, site 87 (In4)", "note": "The bare vacancy is shallow in r²SCAN.", "r²SCAN": -5.27, "HSE06": -4.92, "DD-PBE0": -4.66, "HISS": -5.08, "HSE06, relaxed": -4.84}, {"member": "cell 4, site 117 (In3)", "r²SCAN": -4.41, "HSE06": -4.02, "DD-PBE0": -3.74, "HISS": -4.08, "HSE06, relaxed": -3.98}, {"member": "cell 4, site 130 (In2Ga)", "note": "The bare vacancy is shallow in r²SCAN.", "r²SCAN": -5.58, "HSE06": -5.29, "DD-PBE0": -5.02, "HISS": -5.44, "HSE06, relaxed": -5.21}, {"member": "cell 5, site 167 (In3Zn)", "r²SCAN": -4.78, "HSE06": -4.41, "DD-PBE0": -4.12, "HISS": -4.47, "HSE06, relaxed": -4.39}, {"member": "cell 5, site 176 (In2Ga)", "r²SCAN": -4.4, "HSE06": -4.0, "DD-PBE0": -3.71, "HISS": -4.02, "HSE06, relaxed": -4.01}, {"member": "cell 6, site 122 (Ga2Zn)", "note": "The bare vacancy is shallow in r²SCAN.", "r²SCAN": -5.69, "HSE06": -5.69, "DD-PBE0": -5.42, "HISS": -6.2, "HSE06, relaxed": -5.61}, {"member": "cell 6, site 79 (In4)", "note": "Its defect led to a lower form of the cell.", "r²SCAN": -4.86, "HSE06": -4.46, "DD-PBE0": -4.18, "HISS": -4.53, "HSE06, relaxed": -4.4}, {"member": "cell 7, site 116 (In3Ga)", "r²SCAN": -5.22, "HSE06": -4.86, "DD-PBE0": -4.58, "HISS": -4.97}], "agreement": {"margin": 0.05, "all methods": {"on_each_member's_sign": {"agree": 11, "disagree": 0}, "on_each_pair's_order": {"agree": 47, "disagree": 0, "too_close_to_tell": 8}}, "HSE06 against r²SCAN": {"on_each_member's_sign": {"agree": 11, "disagree": 0}, "on_each_pair's_order": {"agree": 49, "disagree": 0, "too_close_to_tell": 6}, "mean_absolute_difference_as_percent_of_the_mean_size": 6.7, "mean_absolute_difference_in_changes_between_members_as_percent_of_their_mean_size": 24.4}, "DD-PBE0 against r²SCAN": {"on_each_member's_sign": {"agree": 11, "disagree": 0}, "on_each_pair's_order": {"agree": 50, "disagree": 0, "too_close_to_tell": 5}, "mean_difference": 0.615, "mean_absolute_difference_as_percent_of_the_mean_size": 12.2, "mean_absolute_difference_in_changes_between_members_as_percent_of_their_mean_size": 26.2}, "HISS against r²SCAN": {"on_each_member's_sign": {"agree": 11, "disagree": 0}, "on_each_pair's_order": {"agree": 48, "disagree": 0, "too_close_to_tell": 7}, "mean_difference": 0.203, "mean_absolute_difference_as_percent_of_the_mean_size": 5.8, "mean_absolute_difference_in_changes_between_members_as_percent_of_their_mean_size": 51.6}, "HSE06, relaxed against r²SCAN": {"on_each_member's_sign": {"agree": 10, "disagree": 0}, "on_each_pair's_order": {"agree": 41, "disagree": 0, "too_close_to_tell": 4}, "mean_difference": 0.385, "mean_absolute_difference_as_percent_of_the_mean_size": 7.6, "mean_absolute_difference_in_changes_between_members_as_percent_of_their_mean_size": 23.2}}}, {"quantity": "the energy of filling the same site's vacancy from ½F₂, from charge +2 to +1, with electrons at the conduction edge, in eV", "methods_and_checks": ["Plane-wave PAW DFT in our DFT code, in periodic amorphous cells of about 72 metal atoms that a learned potential quenched and r²SCAN relaxed. r²SCAN found the structures, and the hybrids are single points there. DD-PBE0 has 1/ε∞ of exact exchange, and HISS is a double range-separated hybrid. Each site is an O that was chosen at random, apart from its cell's others. \"HSE06, relaxed\" is no single point, but has each structure converged again in HSE06. At each charge DFT relaxed starting structures about the site. Where a first round of those gave a form of the wanted sort, with an even number of electrons, a learned potential proposed more. The lowest form of that sort was taken, which needn't be the lowest in the cell. Where hops were searched, it then settled, step by step, into any lower minimum that it reaches with its charge kept, either over less than 0.2 eV or, if that minimum is no hop away, by a way no higher than its lowest hop. The film wasn't annealed about it. At +1 it's the ion F⁻ at the chosen O's site, or within 2.5 Å of it. At −1, r²SCAN searched for a form that traps two further electrons on metals, of which one lies within 4.2 Å of that site or of the ion. Where there is none, or the level (+1/−1) lies over the conduction edge, it's a shallow donor as far as this search shows, and any such trap is at most metastable. Its starts had the ion at or beside its site, so that form and level are for an ion that has had no time to diffuse away. Parting into a neutral vacancy and a distant ion is often lower, and is estimated apart, where both were calculated. That adds the vacancy's formation energy to that of the added ion that is its cell's lowest in r²SCAN, with no interaction or barrier. Charge 0 wasn't searched, since all three traps of one electron that we tested gave it to the band in a larger cell. A formation energy has the Fermi level at the same method's conduction edge, counts F from ½F₂ and O from ½O₂ at rest, and has Kumagai and Oba's correction for a charge's images. A level (q/q′) is the Fermi level at which those charges' lowest forms tie. Unless they say otherwise, levels are counted from the same method's conduction edge in the perfect cell, with its atoms at rest, so a positive one is in the band. The valence edge is that cell's highest filled level, and a level under it means that the holes would rather be in the band. Two charges' forms may lie at different places, and what is calculated from both then includes the energy of that move. A site that has no such form, as one that traps nothing, has no value. At 30 sites of ten such defects in three compositions, r²SCAN's search was repeated with up to twice the starts and other random shakes. Of their 55 forms, 51 kept their energy within 0.05 eV. The other four differed by 0.3 to 0.5 eV (20 to 35% of r²SCAN's mean gap), two each way, so a search can miss a lower form. The two that fell were among the five traps beside F or Cl, so the level (+1/−1) may well be too high, there by 0.15 eV. In cells four times as large, relaxed again in r²SCAN at the lower cutoff and with no new search, 55 formation energies moved by 0.13 eV, and 39 levels by 0.12 (root mean squares; both about 9% of that gap). Those of charged added O, of two holes and of two trapped electrons moved by up to 0.5. At the same structures, 16 r²SCAN levels differed in VASP by 0.04 eV, and 47 formation energies by 0.08 (root mean squares; 3 and 6% of that gap). From each method's conduction edge, 27 two-electron levels of added O, and of N, F or Cl in an O's place, lay on average 0.60 eV higher in r²SCAN than in the RPA with G₀W₀'s edge, and 0.42 higher in HSE06 (20 and 14% of G₀W₀'s gap). DD-PBE0's and HISS's differed from the RPA's by 2 and 4% of it (root mean squares). No energy or level of this defect in an amorphous film was compared with a measurement, so those and their trends with composition are unchecked. In crystals, the enthalpies of making ZnF₂ and GaF₃ from their metals' oxides and F₂, with O₂ given off, were compared with measured ones, at 298 K and with r²SCAN's harmonic modes. HSE06's were 2.5% off (0.05 eV for each F; a root mean square), within our bar of 0.2 eV, r²SCAN's and DD-PBE0's 3%, and HISS's 6%. In crystalline In₂O₃ and ZnO, r²SCAN's search found no form that traps further electrons. That agrees with measured films of In₂O₃ and (Mg,Zn)O, in which F is a shallow donor, though most of their F gives no carrier. HSE06's gap of amorphous InGaZnO₄ is 21% under measured ones, and DD-PBE0's and HISS's are 8 to 9% over."], "members": [{"member": "cell 1, site 130 (In3)", "r²SCAN": -4.45, "HSE06": -4.38, "DD-PBE0": -4.7, "HISS": -5.13, "HSE06, relaxed": -4.42}, {"member": "cell 1, site 141 (In4)", "r²SCAN": -4.96, "HSE06": -4.86, "DD-PBE0": -5.18, "HISS": -5.58, "HSE06, relaxed": -4.87}, {"member": "cell 2, site 77 (In2GaZn)", "r²SCAN": -4.09, "HSE06": -4.02, "DD-PBE0": -4.34, "HISS": -4.74, "HSE06, relaxed": -4.02}, {"member": "cell 2, site 94 (In3)", "r²SCAN": -4.26, "HSE06": -4.2, "DD-PBE0": -4.52, "HISS": -4.91}, {"member": "cell 3, site 87 (In4)", "r²SCAN": -4.36, "HSE06": -4.31, "DD-PBE0": -4.62, "HISS": -5.02}, {"member": "cell 4, site 117 (In3)", "r²SCAN": -4.3, "HSE06": -4.31, "DD-PBE0": -4.63, "HISS": -5.11, "HSE06, relaxed": -4.34}, {"member": "cell 4, site 130 (In2Ga)", "r²SCAN": -4.54, "HSE06": -4.36, "DD-PBE0": -4.69, "HISS": -5.03, "HSE06, relaxed": -4.37}, {"member": "cell 5, site 167 (In3Zn)", "r²SCAN": -4.08, "HSE06": -3.89, "DD-PBE0": -4.21, "HISS": -4.46, "HSE06, relaxed": -3.93}, {"member": "cell 5, site 176 (In2Ga)", "r²SCAN": -4.0, "HSE06": -3.88, "DD-PBE0": -4.21, "HISS": -4.6, "HSE06, relaxed": -3.95}, {"member": "cell 6, site 122 (Ga2Zn)", "r²SCAN": -3.59, "HSE06": -3.79, "DD-PBE0": -4.1, "HISS": -4.73, "HSE06, relaxed": -3.8}, {"member": "cell 6, site 79 (In4)", "note": "Its defect led to a lower form of the cell.", "r²SCAN": -4.27, "HSE06": -4.24, "DD-PBE0": -4.56, "HISS": -5.1, "HSE06, relaxed": -4.27}, {"member": "cell 7, site 116 (In3Ga)", "r²SCAN": -4.57, "HSE06": -4.47, "DD-PBE0": -4.79, "HISS": -5.17}], "agreement": {"margin": 0.05, "all methods": {"on_each_member's_sign": {"agree": 12, "disagree": 0}, "on_each_pair's_order": {"agree": 48, "disagree": 8, "too_close_to_tell": 10}}, "HSE06 against r²SCAN": {"on_each_member's_sign": {"agree": 12, "disagree": 0}, "on_each_pair's_order": {"agree": 56, "disagree": 0, "too_close_to_tell": 10}, "mean_difference": 0.0633, "mean_absolute_difference_as_percent_of_the_mean_size": 2.3, "mean_absolute_difference_in_changes_between_members_as_percent_of_their_mean_size": 27.4}, "DD-PBE0 against r²SCAN": {"on_each_member's_sign": {"agree": 12, "disagree": 0}, "on_each_pair's_order": {"agree": 58, "disagree": 0, "too_close_to_tell": 8}, "mean_difference": -0.257, "mean_absolute_difference_as_percent_of_the_mean_size": 6.0, "mean_absolute_difference_in_changes_between_members_as_percent_of_their_mean_size": 26.1}, "HISS against r²SCAN": {"on_each_member's_sign": {"agree": 12, "disagree": 0}, "on_each_pair's_order": {"agree": 48, "disagree": 8, "too_close_to_tell": 10}, "mean_difference": -0.676, "mean_absolute_difference_as_percent_of_the_mean_size": 15.8, "mean_absolute_difference_in_changes_between_members_as_percent_of_their_mean_size": 52.5}, "HSE06, relaxed against r²SCAN": {"on_each_member's_sign": {"agree": 9, "disagree": 0}, "on_each_pair's_order": {"agree": 31, "disagree": 0, "too_close_to_tell": 5}, "mean_difference": 0.0344, "mean_absolute_difference_as_percent_of_the_mean_size": 2.1, "mean_absolute_difference_in_changes_between_members_as_percent_of_their_mean_size": 28.7}}}, {"quantity": "the level (+1/−1) from the conduction edge, in eV", "methods_and_checks": ["Plane-wave PAW DFT in our DFT code, in periodic amorphous cells of about 72 metal atoms that a learned potential quenched and r²SCAN relaxed. r²SCAN found the structures, and the hybrids are single points there. DD-PBE0 has 1/ε∞ of exact exchange, and HISS is a double range-separated hybrid. Each site is an O that was chosen at random, apart from its cell's others. \"HSE06, relaxed\" is no single point, but has each structure converged again in HSE06. At each charge DFT relaxed starting structures about the site. Where a first round of those gave a form of the wanted sort, with an even number of electrons, a learned potential proposed more. The lowest form of that sort was taken, which needn't be the lowest in the cell. Where hops were searched, it then settled, step by step, into any lower minimum that it reaches with its charge kept, either over less than 0.2 eV or, if that minimum is no hop away, by a way no higher than its lowest hop. The film wasn't annealed about it. At +1 it's the ion F⁻ at the chosen O's site, or within 2.5 Å of it. At −1, r²SCAN searched for a form that traps two further electrons on metals, of which one lies within 4.2 Å of that site or of the ion. Where there is none, or the level (+1/−1) lies over the conduction edge, it's a shallow donor as far as this search shows, and any such trap is at most metastable. Its starts had the ion at or beside its site, so that form and level are for an ion that has had no time to diffuse away. Parting into a neutral vacancy and a distant ion is often lower, and is estimated apart, where both were calculated. That adds the vacancy's formation energy to that of the added ion that is its cell's lowest in r²SCAN, with no interaction or barrier. Charge 0 wasn't searched, since all three traps of one electron that we tested gave it to the band in a larger cell. A formation energy has the Fermi level at the same method's conduction edge, counts F from ½F₂ and O from ½O₂ at rest, and has Kumagai and Oba's correction for a charge's images. A level (q/q′) is the Fermi level at which those charges' lowest forms tie. Unless they say otherwise, levels are counted from the same method's conduction edge in the perfect cell, with its atoms at rest, so a positive one is in the band. The valence edge is that cell's highest filled level, and a level under it means that the holes would rather be in the band. Two charges' forms may lie at different places, and what is calculated from both then includes the energy of that move. A site that has no such form, as one that traps nothing, has no value. At 30 sites of ten such defects in three compositions, r²SCAN's search was repeated with up to twice the starts and other random shakes. Of their 55 forms, 51 kept their energy within 0.05 eV. The other four differed by 0.3 to 0.5 eV (20 to 35% of r²SCAN's mean gap), two each way, so a search can miss a lower form. The two that fell were among the five traps beside F or Cl, so the level (+1/−1) may well be too high, there by 0.15 eV. In cells four times as large, relaxed again in r²SCAN at the lower cutoff and with no new search, 55 formation energies moved by 0.13 eV, and 39 levels by 0.12 (root mean squares; both about 9% of that gap). Those of charged added O, of two holes and of two trapped electrons moved by up to 0.5. At the same structures, 16 r²SCAN levels differed in VASP by 0.04 eV, and 47 formation energies by 0.08 (root mean squares; 3 and 6% of that gap). From each method's conduction edge, 27 two-electron levels of added O, and of N, F or Cl in an O's place, lay on average 0.60 eV higher in r²SCAN than in the RPA with G₀W₀'s edge, and 0.42 higher in HSE06 (20 and 14% of G₀W₀'s gap). DD-PBE0's and HISS's differed from the RPA's by 2 and 4% of it (root mean squares). No energy or level of this defect in an amorphous film was compared with a measurement, so those and their trends with composition are unchecked. In crystals, the enthalpies of making ZnF₂ and GaF₃ from their metals' oxides and F₂, with O₂ given off, were compared with measured ones, at 298 K and with r²SCAN's harmonic modes. HSE06's were 2.5% off (0.05 eV for each F; a root mean square), within our bar of 0.2 eV, r²SCAN's and DD-PBE0's 3%, and HISS's 6%. In crystalline In₂O₃ and ZnO, r²SCAN's search found no form that traps further electrons. That agrees with measured films of In₂O₃ and (Mg,Zn)O, in which F is a shallow donor, though most of their F gives no carrier. HSE06's gap of amorphous InGaZnO₄ is 21% under measured ones, and DD-PBE0's and HISS's are 8 to 9% over."], "members": [{"member": "cell 1, site 130 (In3)", "note": "r²SCAN found no trap at it."}, {"member": "cell 1, site 141 (In4)", "note": "One of its forms is shallow in r²SCAN.", "HSE06": 1.92, "DD-PBE0": 1.63, "HISS": 1.73, "HSE06, relaxed": 1.87}, {"member": "cell 2, site 77 (In2GaZn)", "note": "r²SCAN found no trap at it."}, {"member": "cell 2, site 94 (In3)", "note": "Its charges' forms lie 3.5 Å apart. One of its forms is shallow in r²SCAN.", "HSE06": 1.17, "DD-PBE0": 0.87, "HISS": 0.89}, {"member": "cell 3, site 150 (In3Zn)", "note": "One of its forms is shallow in r²SCAN.", "HSE06": 1.03, "DD-PBE0": 0.74, "HSE06, relaxed": 0.98}, {"member": "cell 3, site 87 (In4)", "note": "r²SCAN found no trap at it."}, {"member": "cell 4, site 117 (In3)", "note": "One of its forms is shallow in r²SCAN.", "DD-PBE0": 0.54, "HISS": 0.53, "HSE06, relaxed": 0.8}, {"member": "cell 4, site 130 (In2Ga)", "note": "One of its forms is shallow in r²SCAN.", "HSE06": 1.43, "HISS": 1.17, "HSE06, relaxed": 1.39}, {"member": "cell 5, site 167 (In3Zn)", "note": "A form of it settled lower while its hops were searched. One of its forms is shallow in r²SCAN.", "r²SCAN": 0.9, "HSE06": 0.75, "DD-PBE0": 0.46, "HISS": 0.47, "HSE06, relaxed": 0.72}, {"member": "cell 5, site 176 (In2Ga)", "note": "One of its forms is shallow in r²SCAN.", "DD-PBE0": 0.48, "HISS": 0.52, "HSE06, relaxed": 0.75}, {"member": "cell 6, site 122 (Ga2Zn)", "note": "r²SCAN found no trap at it."}, {"member": "cell 6, site 79 (In4)", "note": "Its defect led to a lower form of the cell. A form of it settled lower while its hops were searched. One of its forms is shallow in r²SCAN.", "HSE06": 0.98, "DD-PBE0": 0.68, "HISS": 0.69, "HSE06, relaxed": 0.93}, {"member": "cell 7, site 116 (In3Ga)", "note": "One of its forms is shallow in r²SCAN.", "DD-PBE0": 0.57, "HISS": 0.59}, {"member": "cell 7, site 153 (InGaZn)", "note": "r²SCAN found no trap at it."}]}, {"quantity": "the barrier of the lowest hop found at charge +1 (F moves to another place), in eV", "methods_and_checks": ["Plane-wave PAW DFT in our DFT code, in periodic amorphous cells of about 72 metal atoms that a learned potential quenched and r²SCAN relaxed. r²SCAN found the structures, and the hybrids are single points there. DD-PBE0 has 1/ε∞ of exact exchange, and HISS is a double range-separated hybrid. Each site is an O that was chosen at random, apart from its cell's others. \"HSE06, relaxed\" is no single point, but has each structure converged again in HSE06. At each charge DFT relaxed starting structures about the site. Where a first round of those gave a form of the wanted sort, with an even number of electrons, a learned potential proposed more. The lowest form of that sort was taken, which needn't be the lowest in the cell. Where hops were searched, it then settled, step by step, into any lower minimum that it reaches with its charge kept, either over less than 0.2 eV or, if that minimum is no hop away, by a way no higher than its lowest hop. The film wasn't annealed about it. At +1 it's the ion F⁻ at the chosen O's site, or within 2.5 Å of it. At −1, r²SCAN searched for a form that traps two further electrons on metals, of which one lies within 4.2 Å of that site or of the ion. Where there is none, or the level (+1/−1) lies over the conduction edge, it's a shallow donor as far as this search shows, and any such trap is at most metastable. Its starts had the ion at or beside its site, so that form and level are for an ion that has had no time to diffuse away. Parting into a neutral vacancy and a distant ion is often lower, and is estimated apart, where both were calculated. That adds the vacancy's formation energy to that of the added ion that is its cell's lowest in r²SCAN, with no interaction or barrier. Charge 0 wasn't searched, since all three traps of one electron that we tested gave it to the band in a larger cell. A hop moves the defect by over 1.5 Å, or changes which anions are bonded to each other. It keeps its charge all the way, and in r²SCAN has a barrier back of at least 0.15 eV. Ways on which the charge leaves for a band weren't aimed at, and don't count. A move of under 2.5 Å counts only if the ion both loses a metal and gains one. Changing places with an O was hardly searched. A hop may only cross the void that it's in, and leaving that can take several times as much, so the lowest doesn't show how mobile it is. Its hops were aimed at places between the film's atoms. Most leave its own site vacant, though an O may move in. Those by way of a second vacancy, which may be far lower, weren't searched. A hop's barrier is r²SCAN's highest saddle over the start, with no zero-point energy or correction for images. Where it has several, those within 0.1 eV of that one were tested too, and some lower ones, as where its prefactor is large. Its rate adds the waiting time over any of them that lengthens the wait by a quarter or more in some method. An untested one may still be the slowest. A rate is along that one way, and counts no time in any minimum but the start. A hop's end may fall further. A single hop may be undone, so these aren't the activation energies of diffusion. A hop is a site's lowest of its sort in r²SCAN, even where the defect would sooner ionise. A site has no value where none of that sort was converged, and may have none where its search suggests a lower one, so those that have one needn't be typical. Nor has it one in a method in which the hop is shallow, with a filled level at its start or a counted saddle over the conduction edge or within 0.3 eV of it. Of a site's hops that end with the same sort of bonds among anions, only the lowest counts, and none does where a lower way was left unjoined. At 14 sites of seven such defects in two compositions, r²SCAN's search was repeated with about twice the starts and paths. Two, of F and Cl in an O's place, found lower starts and hadn't ended. Of the others' 14 lowest barriers, eight stayed within 0.05 eV, and six fell, by 3 to 23%, so a lower hop is often missed. Converged again in cells four times as large, in r²SCAN at the lower cutoff, 13 barriers moved by 0.06 eV (root mean square; 4% of their mean), and one of them by about 20%. Another, which moves 26 atoms, didn't converge there. At the same structures, 94 r²SCAN barriers, none of them O₂'s, differed in VASP by 0.05 eV (root mean square; 4% of their mean), and the oxide ion's by 9%. Against the RPA at the same structures, 131 barriers of F, Cl, N₂ and the oxide ion differed by 8% in r²SCAN, 4% in HSE06, 5% in DD-PBE0 and 14% in HISS (root mean squares, over their mean of 1.3 eV). These defects' prefactors weren't tested, and nor was the harmonic approximation. We know of no measured barrier or rate that is surely this defect's, so these values are unchecked."], "members": [{"member": "cell 1, site 130 (In3)", "r²SCAN": 1.84, "HSE06": 1.94, "DD-PBE0": 1.94, "HISS": 2.11, "HSE06, relaxed": 1.93}, {"member": "cell 1, site 141 (In4)", "r²SCAN": 2.22, "HSE06": 2.2, "DD-PBE0": 2.21, "HISS": 2.24, "HSE06, relaxed": 2.19}, {"member": "cell 2, site 94 (In3)", "r²SCAN": 2.18, "HSE06": 2.23, "DD-PBE0": 2.23, "HISS": 2.39, "HSE06, relaxed": 2.21}, {"member": "cell 3, site 150 (In3Zn)", "note": "Its own metals are In2.", "r²SCAN": 1.38, "HSE06": 1.51, "DD-PBE0": 1.52, "HISS": 1.7}, {"member": "cell 4, site 117 (In3)", "r²SCAN": 1.68, "HSE06": 1.74, "DD-PBE0": 1.75, "HISS": 1.9, "HSE06, relaxed": 1.69}, {"member": "cell 4, site 130 (In2Ga)", "note": "Its own metals are InGa.", "r²SCAN": 1.77, "HSE06": 1.88, "DD-PBE0": 1.88, "HSE06, relaxed": 1.87}, {"member": "cell 5, site 167 (In3Zn)", "note": "Its own metals are In2Zn. It starts from a lower form than the first search's, into which it settled.", "r²SCAN": 1.68, "HSE06": 1.63, "DD-PBE0": 1.63, "HISS": 1.57, "HSE06, relaxed": 1.61}, {"member": "cell 5, site 176 (In2Ga)", "r²SCAN": 0.63, "HSE06": 0.61, "HISS": 0.68, "HSE06, relaxed": 0.65}, {"member": "cell 6, site 122 (Ga2Zn)", "note": "Its own metals are GaZn. It starts from a lower form than the first search's, into which it settled.", "r²SCAN": 1.74, "HSE06": 1.87, "DD-PBE0": 1.87, "HISS": 2.05, "HSE06, relaxed": 1.84}, {"member": "cell 6, site 79 (In4)", "note": "Its own metals are In3. Its defect led to a lower form of the cell. ", "r²SCAN": 1.95, "HSE06": 1.81, "DD-PBE0": 1.82, "HISS": 1.79, "HSE06, relaxed": 1.8}, {"member": "cell 7, site 153 (InGaZn)", "r²SCAN": 1.33, "HSE06": 1.61, "DD-PBE0": 1.61, "HISS": 1.93, "HSE06, relaxed": 1.58}]}, {"quantity": "the formation energy at charge −1, in eV", "methods_and_checks": ["Plane-wave PAW DFT in our DFT code, in periodic amorphous cells of about 72 metal atoms that a learned potential quenched and r²SCAN relaxed. r²SCAN found the structures, and the hybrids are single points there. DD-PBE0 has 1/ε∞ of exact exchange, and HISS is a double range-separated hybrid. Each site is an O that was chosen at random, apart from its cell's others. \"HSE06, relaxed\" is no single point, but has each structure converged again in HSE06. At each charge DFT relaxed starting structures about the site. Where a first round of those gave a form of the wanted sort, with an even number of electrons, a learned potential proposed more. The lowest form of that sort was taken, which needn't be the lowest in the cell. Where hops were searched, it then settled, step by step, into any lower minimum that it reaches with its charge kept, either over less than 0.2 eV or, if that minimum is no hop away, by a way no higher than its lowest hop. The film wasn't annealed about it. At +1 it's the ion F⁻ at the chosen O's site, or within 2.5 Å of it. At −1, r²SCAN searched for a form that traps two further electrons on metals, of which one lies within 4.2 Å of that site or of the ion. Where there is none, or the level (+1/−1) lies over the conduction edge, it's a shallow donor as far as this search shows, and any such trap is at most metastable. Its starts had the ion at or beside its site, so that form and level are for an ion that has had no time to diffuse away. Parting into a neutral vacancy and a distant ion is often lower, and is estimated apart, where both were calculated. That adds the vacancy's formation energy to that of the added ion that is its cell's lowest in r²SCAN, with no interaction or barrier. Charge 0 wasn't searched, since all three traps of one electron that we tested gave it to the band in a larger cell. A formation energy has the Fermi level at the same method's conduction edge, counts F from ½F₂ and O from ½O₂ at rest, and has Kumagai and Oba's correction for a charge's images. A level (q/q′) is the Fermi level at which those charges' lowest forms tie. Unless they say otherwise, levels are counted from the same method's conduction edge in the perfect cell, with its atoms at rest, so a positive one is in the band. The valence edge is that cell's highest filled level, and a level under it means that the holes would rather be in the band. Two charges' forms may lie at different places, and what is calculated from both then includes the energy of that move. A site that has no such form, as one that traps nothing, has no value. At 30 sites of ten such defects in three compositions, r²SCAN's search was repeated with up to twice the starts and other random shakes. Of their 55 forms, 51 kept their energy within 0.05 eV. The other four differed by 0.3 to 0.5 eV (20 to 35% of r²SCAN's mean gap), two each way, so a search can miss a lower form. The two that fell were among the five traps beside F or Cl, so the level (+1/−1) may well be too high, there by 0.15 eV. In cells four times as large, relaxed again in r²SCAN at the lower cutoff and with no new search, 55 formation energies moved by 0.13 eV, and 39 levels by 0.12 (root mean squares; both about 9% of that gap). Those of charged added O, of two holes and of two trapped electrons moved by up to 0.5. At the same structures, 16 r²SCAN levels differed in VASP by 0.04 eV, and 47 formation energies by 0.08 (root mean squares; 3 and 6% of that gap). From each method's conduction edge, 27 two-electron levels of added O, and of N, F or Cl in an O's place, lay on average 0.60 eV higher in r²SCAN than in the RPA with G₀W₀'s edge, and 0.42 higher in HSE06 (20 and 14% of G₀W₀'s gap). DD-PBE0's and HISS's differed from the RPA's by 2 and 4% of it (root mean squares). No energy or level of this defect in an amorphous film was compared with a measurement, so those and their trends with composition are unchecked. In crystals, the enthalpies of making ZnF₂ and GaF₃ from their metals' oxides and F₂, with O₂ given off, were compared with measured ones, at 298 K and with r²SCAN's harmonic modes. HSE06's were 2.5% off (0.05 eV for each F; a root mean square), within our bar of 0.2 eV, r²SCAN's and DD-PBE0's 3%, and HISS's 6%. In crystalline In₂O₃ and ZnO, r²SCAN's search found no form that traps further electrons. That agrees with measured films of In₂O₃ and (Mg,Zn)O, in which F is a shallow donor, though most of their F gives no carrier. HSE06's gap of amorphous InGaZnO₄ is 21% under measured ones, and DD-PBE0's and HISS's are 8 to 9% over."], "members": [{"member": "cell 1, site 141 (In4)", "note": "One of its forms is shallow in r²SCAN.", "HSE06": 3.01, "DD-PBE0": 2.73, "HISS": 3.07, "HSE06, relaxed": 2.95}, {"member": "cell 2, site 94 (In3)", "note": "Its own metals are In2. One of its forms is shallow in r²SCAN.", "HSE06": 0.75, "DD-PBE0": 0.46, "HISS": 0.55, "HSE06, relaxed": 0.71}, {"member": "cell 3, site 150 (In3Zn)", "note": "Its own metals are In3. One of its forms is shallow in r²SCAN.", "DD-PBE0": 0.16, "HISS": 0.37, "HSE06, relaxed": 0.4}, {"member": "cell 4, site 117 (In3)", "note": "One of its forms is shallow in r²SCAN.", "HSE06": 0.26, "DD-PBE0": -0.04, "HISS": 0.05, "HSE06, relaxed": 0.21}, {"member": "cell 4, site 130 (In2Ga)", "note": "Its own metals are In2. One of its forms is shallow in r²SCAN.", "HSE06": 1.49, "DD-PBE0": 1.2, "HSE06, relaxed": 1.44}, {"member": "cell 5, site 167 (In3Zn)", "note": "Its own metals are In2Zn. One of its forms is shallow in r²SCAN.", "HSE06": 0.02, "DD-PBE0": -0.27, "HISS": -0.19, "HSE06, relaxed": -0.01}, {"member": "cell 5, site 176 (In2Ga)", "note": "Its own metals are In2. One of its forms is shallow in r²SCAN.", "HSE06": 0.58, "DD-PBE0": 0.28, "HISS": 0.43, "HSE06, relaxed": 0.51}, {"member": "cell 6, site 79 (In4)", "note": "Its own metals are In2. Its defect led to a lower form of the cell. One of its forms is shallow in r²SCAN.", "HSE06": 0.57, "DD-PBE0": 0.27, "HISS": 0.38, "HSE06, relaxed": 0.5}, {"member": "cell 7, site 116 (In3Ga)", "note": "Its own metals are In2Ga. One of its forms is shallow in r²SCAN.", "DD-PBE0": 0.28, "HISS": 0.35, "HSE06, relaxed": 0.51}]}, {"quantity": "the barrier of the lowest hop found at charge +1 (F changes places with an O), in eV", "methods_and_checks": ["Plane-wave PAW DFT in our DFT code, in periodic amorphous cells of about 72 metal atoms that a learned potential quenched and r²SCAN relaxed. r²SCAN found the structures, and the hybrids are single points there. DD-PBE0 has 1/ε∞ of exact exchange, and HISS is a double range-separated hybrid. Each site is an O that was chosen at random, apart from its cell's others. \"HSE06, relaxed\" is no single point, but has each structure converged again in HSE06. At each charge DFT relaxed starting structures about the site. Where a first round of those gave a form of the wanted sort, with an even number of electrons, a learned potential proposed more. The lowest form of that sort was taken, which needn't be the lowest in the cell. Where hops were searched, it then settled, step by step, into any lower minimum that it reaches with its charge kept, either over less than 0.2 eV or, if that minimum is no hop away, by a way no higher than its lowest hop. The film wasn't annealed about it. At +1 it's the ion F⁻ at the chosen O's site, or within 2.5 Å of it. At −1, r²SCAN searched for a form that traps two further electrons on metals, of which one lies within 4.2 Å of that site or of the ion. Where there is none, or the level (+1/−1) lies over the conduction edge, it's a shallow donor as far as this search shows, and any such trap is at most metastable. Its starts had the ion at or beside its site, so that form and level are for an ion that has had no time to diffuse away. Parting into a neutral vacancy and a distant ion is often lower, and is estimated apart, where both were calculated. That adds the vacancy's formation energy to that of the added ion that is its cell's lowest in r²SCAN, with no interaction or barrier. Charge 0 wasn't searched, since all three traps of one electron that we tested gave it to the band in a larger cell. A hop moves the defect by over 1.5 Å, or changes which anions are bonded to each other. It keeps its charge all the way, and in r²SCAN has a barrier back of at least 0.15 eV. Ways on which the charge leaves for a band weren't aimed at, and don't count. A move of under 2.5 Å counts only if the ion both loses a metal and gains one. Changing places with an O was hardly searched. A hop may only cross the void that it's in, and leaving that can take several times as much, so the lowest doesn't show how mobile it is. Its hops were aimed at places between the film's atoms. Most leave its own site vacant, though an O may move in. Those by way of a second vacancy, which may be far lower, weren't searched. A hop's barrier is r²SCAN's highest saddle over the start, with no zero-point energy or correction for images. Where it has several, those within 0.1 eV of that one were tested too, and some lower ones, as where its prefactor is large. Its rate adds the waiting time over any of them that lengthens the wait by a quarter or more in some method. An untested one may still be the slowest. A rate is along that one way, and counts no time in any minimum but the start. A hop's end may fall further. A single hop may be undone, so these aren't the activation energies of diffusion. A hop is a site's lowest of its sort in r²SCAN, even where the defect would sooner ionise. A site has no value where none of that sort was converged, and may have none where its search suggests a lower one, so those that have one needn't be typical. Nor has it one in a method in which the hop is shallow, with a filled level at its start or a counted saddle over the conduction edge or within 0.3 eV of it. Of a site's hops that end with the same sort of bonds among anions, only the lowest counts, and none does where a lower way was left unjoined. At 14 sites of seven such defects in two compositions, r²SCAN's search was repeated with about twice the starts and paths. Two, of F and Cl in an O's place, found lower starts and hadn't ended. Of the others' 14 lowest barriers, eight stayed within 0.05 eV, and six fell, by 3 to 23%, so a lower hop is often missed. Converged again in cells four times as large, in r²SCAN at the lower cutoff, 13 barriers moved by 0.06 eV (root mean square; 4% of their mean), and one of them by about 20%. Another, which moves 26 atoms, didn't converge there. At the same structures, 94 r²SCAN barriers, none of them O₂'s, differed in VASP by 0.05 eV (root mean square; 4% of their mean), and the oxide ion's by 9%. Against the RPA at the same structures, 131 barriers of F, Cl, N₂ and the oxide ion differed by 8% in r²SCAN, 4% in HSE06, 5% in DD-PBE0 and 14% in HISS (root mean squares, over their mean of 1.3 eV). These defects' prefactors weren't tested, and nor was the harmonic approximation. We know of no measured barrier or rate that is surely this defect's, so these values are unchecked."], "members": [{"member": "cell 2, site 77 (In2GaZn)", "note": "Its own metals are In2Zn.", "r²SCAN": 2.36, "HSE06": 2.4, "DD-PBE0": 2.4, "HISS": 2.47, "HSE06, relaxed": 2.39}, {"member": "cell 7, site 116 (In3Ga)", "note": "Its own metals are In2Ga.", "r²SCAN": 1.98, "HSE06": 1.97, "DD-PBE0": 1.98, "HISS": 2.03}], "agreement": {"margin": 0.05, "all methods": {"on_each_member's_sign": {"agree": 2, "disagree": 0}, "on_each_pair's_order": {"agree": 1, "disagree": 0}}, "HSE06 against r²SCAN": {"on_each_member's_sign": {"agree": 2, "disagree": 0}, "on_each_pair's_order": {"agree": 1, "disagree": 0}, "mean_difference": 0.015, "mean_absolute_difference_as_percent_of_the_mean_size": 1.2, "mean_absolute_difference_in_changes_between_members_as_percent_of_their_mean_size": 13.2}, "DD-PBE0 against r²SCAN": {"on_each_member's_sign": {"agree": 2, "disagree": 0}, "on_each_pair's_order": {"agree": 1, "disagree": 0}, "mean_difference": 0.02, "mean_absolute_difference_as_percent_of_the_mean_size": 0.9, "mean_absolute_difference_in_changes_between_members_as_percent_of_their_mean_size": 10.5}, "HISS against r²SCAN": {"on_each_member's_sign": {"agree": 2, "disagree": 0}, "on_each_pair's_order": {"agree": 1, "disagree": 0}, "mean_difference": 0.08, "mean_absolute_difference_as_percent_of_the_mean_size": 3.7, "mean_absolute_difference_in_changes_between_members_as_percent_of_their_mean_size": 15.8}}}]}